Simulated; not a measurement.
{"formula": "Ge2SiO6", "space_group": "C2/c", "property": "point defect", "of": {"defect": "O vacancy", "site": ["O", "8f", 0.2485, 0.0496, 0.7076]}, "method": {"name": "HSE06 supercell at one k-point, with the atoms held where r²SCAN left them after a search in PBEsol, and corrected for its size", "program": "VASP 6.6.1, with our DFT code for the band gap and the permittivities, and pydefect 0.10.1 for the correction", "known_error": "Seven anion vacancies' levels were 0.5 eV from measured ones on average."}, "notes": ["Only the nearest neighbours are listed, so longer bonds may be left out.", "The remaining notes are on the crystal's structure and ground state.", "The crystal's structure is within 0.1 Å of space group Ibam.", "The gap in r²SCAN is typically 20 to 30% too narrow, by our tests."], "caution": "Some of these results are doubtful; see the notes after them.", "structure": {"cell": {"a": 10.689, "b": 11.198, "c": 5.162, "beta": 118.77}, "sites": [["Ge", "8f", 0.2495, 0.0839, 0.378], ["Si", "4e", 0, 0.2509, 0.25], ["O", "8f", 0.0983, 0.3329, 0.537], ["O", "8f", 0.0989, 0.169, 0.1604], ["O", "8f", 0.2485, 0.0496, 0.7076]], "relaxed_in": "r²SCAN", "starting_structure": "a calculated one from the Alexandria database"}, "values": {"host_band_gap_eV": 5.9, "stable_charges": [2, 0], "further_charges_may_be_stable": true, "transition_levels": [{"charges": "+2/0", "above_valence_band_eV": 1.63, "below_conduction_band_eV": 4.27}]}, "ground_state": {"method": "r²SCAN", "program": "our DFT code", "energy_above_hull_meV_per_atom": 76, "magnetic_order": "none"}, "notes_on_the_results": {"notes": ["Charges from +2 to 0 were calculated, in a supercell of 72 atoms whose images lie 10.6 Å apart. There, at one mean-value k-point, away from Γ, VASP relaxed ten defect structures with PBEsol, and then, with r²SCAN, the best at each charge that the defect held. A relaxation stops, often at its first step in the second functional, once it is predicted to gain under 4 meV more in the first or 8 meV in the second, and that gain is counted. One that runs out of steps may have up to 50 meV left. The size correction (after Kumagai and Oba) uses a static permittivity of 4.0 to 5.1 by axis. Of three sites it is on the one that is lowest at a charge of +2, by 0.38 and 0.43 eV in PBEsol. Its other charges were started only there, and on another site its levels may differ.", "VASP then ran HSE06 on three of the defect's structures and on the perfect cell, with the atoms held. Those are the states that were stable in r²SCAN or might become so, and the hybrid hasn't tested any other charge. The valence-band top is the perfect cell's highest level, moved by r²SCAN's step from its k-point to the true top, and the gap of 5.9 eV is HSE06's by our DFT code.", "As the Fermi level rises through the gap, the defect's charge goes from +2 to 0. (+2/0) lies 1.63 eV above the valence-band top and 4.27 eV below the conduction-band bottom. It takes more than one electron at once (negative U), and there the charge +1 lies 1.21 eV higher. No negative state was found to be stable in the gap.", "Counting from the valence-band top, the study from r²SCAN's energies, in the same gap, has (+2/0) at 1.61 eV.", "At a charge of +2, one Ge atom nearby moves 1.3 Å away from the site, and then has 4 O at 1.72 to 2.03 Å, while one other Ge atom moves 0.8 Å away from the site. At a charge of 0, its 2 nearest Ge (at first 1.74 Å away) move about 0.3 Å inwards.", "No run was made at a negative charge, since the search stops where PBEsol shows no level of the defect's own for more electrons, so such a state isn't ruled out.", "HSE06 often makes so wide a gap too narrow, by a few tenths of an eV or, in the widest, by over 2 eV, so levels may lie further from one edge or both than is given, and one just inside the true gap may be missed."]}, "run_times": {"this_property": ["Our DFT code, r²SCAN single point, 2 runs (18 atoms): 11 s (45 k-points) and 33 s (144 k-points) on 4 vCPUs (Intel Xeon).", "Our DFT code, HSE06 single point with band energies (18 atoms, 18 k-points, bands at 1 k-point): 44 s on 16 vCPUs (AMD EPYC).", "Our DFT code, r²SCAN single point with band energies (18 atoms, 81 k-points, bands at 4 k-points): 22 s on 4 vCPUs (Intel Xeon Platinum 8488C).", "Our DFT code, r²SCAN DFPT Γ-point phonons, permittivity and Born charges with their ground state (18 atoms, 45 k-points, further k-points of its own for the field's response): 25 s on 16 vCPUs (AMD EPYC).", "pydefect, finite-size charge corrections, 10 runs: 2 to 7 s each on 4 vCPUs (AMD EPYC), summing to 28 s.", "Its runs, timed or not, include those on the perfect crystal, and the semilocal search for the defect's structures."]}}